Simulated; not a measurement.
{"formula": "Ca(SCN)2", "space_group": "C2/c", "property": "point defect", "of": {"defect": "N vacancy"}, "method": {"name": "DD-RSH-CAM supercell at one k-point, with the atoms held where r²SCAN left them after a search in PBEsol, and corrected for its size", "program": "VASP 6.6.1, with our DFT code for the band gap and the permittivities, and pydefect 0.10.1 for the correction", "known_error": "Seven anion vacancies' levels were 0.2 eV from measured ones on average."}, "notes": ["Charges from +3 to −3 were calculated, in a supercell of 56 atoms whose images lie 10.1 Å apart. There, at one mean-value k-point, away from Γ, VASP relaxed 13 defect structures with PBEsol, and then, with r²SCAN, the best at each charge that the defect held. A relaxation stops, often at its first step in the second functional, once it is predicted to gain under 4 meV more in the first or 8 meV in the second, and that gain is counted. One that runs out of steps may have up to 50 meV left. The size correction (after Kumagai and Oba) uses a static permittivity of 5.7 to 8.6 by axis.", "Only the nearest neighbours are listed, so longer bonds may be left out.", "The remaining notes are on the crystal's structure and ground state.", "The gap in r²SCAN is typically 20 to 30% too narrow, by our tests."], "caution": "Some of these results are doubtful; see the notes after them.", "structure": {"cell": {"a": 9.754, "b": 6.404, "c": 7.761, "beta": 90.29}, "sites": [["Ca", "4e", 0, 0.0883, 0.25], ["C", "8f", 0.1162, 0.3599, 0.8979], ["N", "8f", 0.0566, 0.2128, 0.95], ["S", "8f", 0.2006, 0.4426, 0.3233]], "relaxed_in": "r²SCAN", "starting_structure": "a measured one from the Crystallography Open Database"}, "values": {"host_band_gap_eV": 5.93, "stable_charges": [1, 0, -2, -3], "transition_levels": [{"charges": "+1/0", "above_valence_band_eV": 2.8, "below_conduction_band_eV": 3.13}, {"charges": "0/-2", "above_valence_band_eV": 3.94, "below_conduction_band_eV": 2.0}, {"charges": "-2/-3", "above_valence_band_eV": 5.11, "below_conduction_band_eV": 0.83}]}, "ground_state": {"method": "r²SCAN", "program": "our DFT code", "energy_above_hull_meV_per_atom": 193, "magnetic_order": "none"}, "notes_on_the_results": {"notes": ["VASP then ran DD-RSH-CAM on five of the defect's structures and on the perfect cell, with the atoms held. Those are the states that were stable in r²SCAN or might become so, and the hybrid hasn't tested any other charge. The valence-band top is the perfect cell's highest level, moved by r²SCAN's step from its k-point to the true top, and the gap of 5.9 eV is DD-RSH-CAM's by our DFT code. DD-RSH-CAM's share of exact exchange falls from 100% at short range to 28% at long range, which is the inverse of the crystal's electronic permittivity, and is half way between at 0.4 Å.", "As the Fermi level rises through the gap, the defect's charge goes from +1 to 0, then −2, then −3. (+1/0) lies 2.80 eV above the valence-band top and 3.13 eV below the conduction-band bottom. (0/−2) lies 3.94 eV above the valence-band top and 2.00 eV below the conduction-band bottom. It takes more than one electron at once (negative U), and there the charge −1 lies 0.22 eV higher. (−2/−3) lies 5.11 eV above the valence-band top and 0.83 eV below the conduction-band bottom.", "Counting from the valence-band top, the study from r²SCAN's energies, in HSE06's gap of 4.6 eV, has (+1/0) at 2.05 eV; (0/−2) at 3.14 eV; (−2/−3) at 4.13 eV. That puts (+1/0) 2.54 eV, (0/−2) 1.46 eV and (−2/−3) 0.47 eV below HSE06's conduction-band bottom.", "At a charge of +1, its nearest C (at first 1.18 Å away) moves about 0.6 Å inwards. At a charge of 0, with one unpaired electron and 88% of the atoms' spin on one C and one S, its nearest C (at first 1.18 Å away) moves about 0.9 Å inwards. At a charge of −2, with one unpaired electron and 68% of the atoms' spin on one C and one N, one C atom nearby moves 1.2 Å, and then has 1 C at 1.47 Å and 1 S at 1.76 Å, while one other C atom moves 0.8 Å towards the site. At a charge of −3, one C atom nearby moves 1.2 Å, and then has 1 C at 1.41 Å, while one other C atom moves 1.0 Å towards the site.", "At a charge of +1, DD-RSH-CAM leaves a force of 2.3 eV/Å, net of any in the perfect cell, on an atom, so that state might gain up to some tenths of an eV by relaxing.", "In the study in r²SCAN, the last electron at a charge of −3 is bound hardly more deeply, if at all, than one that traps itself in the perfect crystal, which gains 0.67 eV with its self-interaction avoided. So it may belong or pass to the host, and that charge may not be stable."]}, "run_times": {"this_property": ["Our DFT code, r²SCAN DFPT permittivity and Born charges with their ground state (14 atoms, 48 k-points, further k-points of its own for the field's response): 15 s on 4 vCPUs (Intel Xeon 6975P-C).", "Our DFT code, RPA@r²SCAN dielectric matrix at one q-point with its ground state (14 atoms, 3 k-points, 1,011 empty bands, 150 eV screening cutoff): 18 s on 16 vCPUs (Intel Xeon).", "Our DFT code, DD-RSH-CAM single point (14 atoms, 24 k-points): 44 s on 16 vCPUs (Intel Xeon).", "Our DFT code, DD-RSH-CAM's screened stand-in single point with band energies (14 atoms, 24 k-points, bands at 7 k-points): 84 s on 16 vCPUs (Intel Xeon).", "Our DFT code, r²SCAN single point (14 atoms, 48 k-points): 9 s on 4 vCPUs (Intel Xeon Platinum 8488C).", "Our DFT code, HSE06 single point with band energies (14 atoms, 24 k-points, bands at 7 k-points): 73 s on 16 vCPUs (AMD EPYC).", "Our DFT code, r²SCAN single point with band energies (14 atoms, 75 k-points, bands at 4 k-points): 12 s on 4 vCPUs (AMD EPYC).", "Our DFT code, r²SCAN DFPT Γ-point phonons, permittivity and Born charges with their ground state (14 atoms, 48 k-points, further k-points of its own for the field's response): 26 s on 16 vCPUs (AMD EPYC).", "pydefect, finite-size charge corrections, 18 runs: 2 to 3 s each on 4 vCPUs, summing to 41 s.", "Its runs, timed or not, include those on the perfect crystal, and the semilocal search for the defect's structures."]}}